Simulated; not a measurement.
{"formula": "LaAl2", "space_group": "Fd-3m", "property": "relaxed structure and ground state", "method": {"name": "PBEsol", "program": "dft", "in_general": "The crystal is relaxed with density functional theory in a plane-wave PAW code, using PBEsol, a GGA functional, with spin. DFT starts from a learned potential's guess (PET-MAD or PET-OMat) where that lies near the starting structure, and from the starting structure too where the guess goes far. A few collinear magnetic orders are tried wherever a moment survives, and the relaxation keeps the starting symmetry unless such an order lowers it. All this is at 0 K, for perfectly ordered crystals, without zero-point energy, spin–orbit coupling, a Hubbard U or long-range dispersion forces."}, "values": {"volume_Å3_per_atom": 21.82, "density_g_per_cm3": 4.89, "formation_energy_eV_per_atom": -0.5, "band_gap_eV": 0.0, "magnetic_order": "none"}, "structure": {"origin_choice": 2, "cell": {"a": 8.06}, "sites": [["La", "8a", 0.125, 0.125, 0.125], ["Al", "16d", 0.5, 0.5, 0.5]], "relaxed_in": "PBEsol", "starting_structure": "a calculated one from the Materials Project", "before_relaxation": {"space_group": "Fd-3m", "origin_choice": 2, "cell": {"a": 8.129}, "sites": [["La", "8a", 0.125, 0.125, 0.125], ["Al", "16d", 0.5, 0.5, 0.5]]}}, "notes_on_the_results": {"notes": ["Relaxed LaAl₂: space group Fd-3m, 6 atoms in the primitive cell, 21.82 Å³ per atom, 4.89 g/cm³", "Neighbours: La has 12 Al at 3.34 Å and 4 La at 3.49 Å. Al has 6 Al at 2.85 Å and 6 La at 3.34 Å [icosahedron].", "Formation energy: −0.500 eV per atom, from double hcp La (space group P6_3/mmc) and fcc Al (space group Fm-3m).", "Magnetism: no moments. No lower state came from starting with parallel or opposed spins.", "Band gap (PBEsol): none, so it is a metal. The density of states at the Fermi level, averaged over about 0.1 eV, is 0.66 per eV per atom."]}, "run_times": {"this_calculation": ["PBEsol single point, 14 runs: from 3 s (6 atoms, 4×4×4 k-mesh, spin-polarised) to 12 s (12 atoms, 108 k-points, spin-polarised, light settings) on 4 vCPUs, summing to 95 s.", "PBEsol relaxation (6 atoms, 7×7×7 k-mesh, 4 steps): 4 s on 4 vCPUs (Intel Xeon).", "PBEsol single point with band energies (6 atoms, 7×7×7 k-mesh, bands at 72 k-points): 5 s on 4 vCPUs (Intel Xeon).", "Together these used 6.9 vCPU-minutes."]}}